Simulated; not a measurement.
{"formula": "V2O5", "space_group": "C2/c", "property": "Bader charges", "method": {"name": "r²SCAN, with Bader's analysis of the density", "program": "our DFT code", "known_error": "In our tests on over 100 crystals, our DFT code's and VASP's mean charges of an element differed by 0.01 e in the median, and by about 0.3 e at most, in perchlorates, where our DFT code's match a calculation with all the electrons."}, "notes": ["Sites are numbered by element in the order of the structure's list, and are given only where an element's atoms differ by 0.05 e or more.", "A Bader charge is not an oxidation state: in a salt it's usually smaller, and in an alloy it also counts how the atoms share the space.", "Our own script averages the atoms' charges, and gives any maximum of the density on a bond between two like atoms of a non-metal or metalloid to those atoms.", "The remaining notes are on the crystal's structure and ground state.", "A real form can lie above another if it is made at high pressure or temperature. DFT can also misrank two forms, as r²SCAN puts rutile above anatase, and hcp Co above bcc.", "The gap in r²SCAN is typically 20 to 30% too narrow, by our tests."], "values": {"mean_charges_e": {"V": 2.34, "O": -0.94}, "charges_of_unlike_sites_e": {"O1": -0.94, "O2": -0.83, "O3": -1.04}, "mean_basin_volumes_Å3": {"V": 6.5, "O": 11.7}}, "structure": {"cell": {"a": 11.847, "b": 4.646, "c": 5.343, "beta": 103.85}, "sites": [["V", "8f", 0.1413, 0.2388, 0.24], ["O", "4e", 0, 0.1147, 0.25], ["O", "8f", 0.1094, 0.4375, 0.982], ["O", "8f", 0.2039, 0.0681, 0.6326]], "relaxed_in": "r²SCAN", "starting_structure": "a calculated one from the Materials Project"}, "ground_state": {"method": "r²SCAN", "program": "our DFT code", "energy_above_hull_meV_per_atom": 47, "magnetic_order": "none"}, "notes_on_the_results": {"notes": ["The remaining notes are on the crystal's structure and ground state.", "The crystal lies 47 meV per atom above another structure of this formula, one from our own calculations in space group P4/nmm."]}, "run_times": {"this_property": ["Our DFT code, r²SCAN single point with Bader charges (14 atoms, 280 k-points): 16 s on 4 vCPUs (AMD EPYC)."]}}